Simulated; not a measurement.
{"step": "CH3N(CH2)NH2* → CH2N(CH2)NH2* + H*", "face": "Cu(111)", "about": "Part of a network of reactions for the thermal atomic layer deposition of Cu on itself. The slab was cut from the crystal at rev-vdW-DF2's lattice (a = 3.608 Å), and is 6.2 Å thick, with its lowest 50% of atoms held. In rev-vdW-DF2's tests of this slab with Cl, CO and an adatom, a finer k-mesh than the energies' moved an energy of adsorption by up to 0.02 eV (1.4%), a wider cell (where the site was the same) by 0.03 eV (2.2%), and more held layers by 0.04 eV (3.0%), where the percentages are of those energies' mean size.", "method": "Plane-wave PAW DFT in our DFT code. rev-vdW-DF2 made the structures and vibrations, from starts that learned potentials proposed, and r²SCAN+rVV10, optB88-vdW and RPBE are single points on those structures. optB88-vdW is close kin to rev-vdW-DF2, so their agreement shows little, and RPBE has no dispersion, so it binds large fragments too weakly. A star marks what is adsorbed. Each fragment is alone in its cell on a clean face, where a film that grows is crowded and rough. Energies are electronic, with no zero-point energy unless they say so. The slab is Cu64, with its lowest 32 atoms held, in a cell of 0.90 nm² by 22.5 Å, with a dipole correction. Its k-mesh is 2×2 shifted for structures and 4×4 shifted for energies, which are extrapolated from a Gaussian smearing of 0.2 eV. Each energy had a search for lower electronic states. rev-vdW-DF2's also tested for a magnet, and the other methods have spin only where it found one. Wavenumbers are with the slab held still, so by the reduced mass the stretch of a bond to one of its atoms is too low, by up to about half where that atom is much the lighter. Reactants and products are each at their lowest found, and apart, from runs that aren't among those timed here. Atoms count as bonded within 1.22 times the sum of their covalent radii plus 0.1 Å, and hollows of different stacking aren't told apart.", "search": "The learned potential PET-MAD began 18 scans and 40 guesses with the bonds half made, and refined the lowest, which it also tried at 24 other places. Another learned potential climbed from 32 copies of the lowest tops. DFT tried 3 of the lowest paths, and a lower one may exist. Moves between sites and conformers are taken to be faster than the step. One calculator jumped between all these structures, which is the likely cause of any warning on its trajectory's energy.", "known_errors": ["Against 15 barriers of small molecules on Ru, Rh, Ir and NiAl, derived from measurements (three are those of functionals that match molecular beams, one of them RPBE), the mean absolute error was 0.41 eV (46% of the mean size) in rev-vdW-DF2, 0.50 (55%) in r²SCAN+rVV10, 0.35 (39%) in optB88-vdW and 0.16 (18%) in RPBE. On average rev-vdW-DF2 put the 7 from the gas 0.56 eV (77%) too low, the 5 splittings on the surface 0.29 eV (31%) too low and the 3 recombinations 0.28 eV (22%) too high. In rev-vdW-DF2, 29 differences between them of over 0.2 eV (0.87 on average) were 58% off, and 86% had the right sign. So rev-vdW-DF2 missed our pass mark (0.2 eV and 25%, with differences under 50% off and 85% right in sign). RPBE met it. Trends between faces are barely tested. No measured case had a halogen, a precursor or a large ligand, or was on Mo or a silicide.", "A random 162 steps were searched again on PET-MAD alone, about three times as hard and from another seed. In rev-vdW-DF2 its top was over 0.1 eV lower (about 14% of a typical barrier) in 24, and that much higher in 11. Only 10 of the lower ones were converged saddles that lead to the products, and those were at most 0.5 eV lower.", "As a test of the program alone, VASP made r²SCAN+rVV10 single points on the same structures for 1099 steps of smaller fragments without spin. Its barriers differed from our DFT code's by a mean 0.004 eV (0.6% of their mean size), and by at most 0.03."], "outcome": "The top is a saddle that was converged on DFT's forces, with a negative curvature along its mode. DFT relaxations from its two sides gave the structures before and after it. Those could stop at 0.05 eV/Å, so either may be a shelf and no true minimum.", "top_above_the_reactants_eV": {"rev-vdW-DF2": 0.99, "r²SCAN+rVV10": 1.15, "optB88-vdW": 1.0, "RPBE": 0.81, "range": "0.34 eV, 34% of their mean size (0.16 eV without RPBE)"}, "reaction_energy_eV": {"rev-vdW-DF2": 0.47, "r²SCAN+rVV10": 0.44, "optB88-vdW": 0.51, "RPBE": 0.54, "range": "0.10 eV, 20% of their mean size (0.07 eV without RPBE)", "signs": "agree"}, "rates": {"about": "By transition-state theory, at kT/h over the highest in free energy of the top and the two sides, with no tunnelling, diffusion or count of equivalent paths. Where two fragments meet, a constant is per site, and is to be multiplied by both coverages. The adsorbate's atoms vibrate harmonically on a rigid slab, with imaginary modes and those under 50 cm⁻¹ raised to that, which understates the entropy of what is loosely bound.", "°C": [200, 300, 400], "forward": {"rev-vdW-DF2_zero_point_change_to_the_top_eV": -0.22, "rev-vdW-DF2_prefactor_over_the_top_at_300_°C_per_s": "8.1e+13", "log10_rate_constant_per_s": {"rev-vdW-DF2": [5.6, 7.2, 8.3], "r²SCAN+rVV10": [3.9, 5.8, 7.1], "optB88-vdW": [5.4, 7.0, 8.2], "RPBE": [7.5, 8.7, 9.6], "range": [3.6, 2.9, 2.5], "range_without_RPBE": [1.7, 1.4, 1.2]}}, "backward": {"rev-vdW-DF2_zero_point_change_to_the_top_eV": -0.09, "rev-vdW-DF2_prefactor_over_the_top_at_300_°C_per_s": "1.2e+14", "log10_rate_constant_per_s": {"rev-vdW-DF2": [9.4, 10.3, 11.0], "r²SCAN+rVV10": [7.3, 8.6, 9.5], "optB88-vdW": [9.6, 10.5, 11.1], "RPBE": [12.0, 12.4, 12.8], "range": [4.7, 3.8, 3.3], "range_without_RPBE": [2.3, 1.9, 1.6]}}}, "in_rev-vdW-DF2": {"apart": {"CH3N(CH2)NH2*": "C to 1 Cu; N to 1 Cu (×2)", "CH2N(CH2)NH2*": "C to 1 Cu (×2); N to 1 Cu", "H*": "H to 3 Cu"}, "along_the_path": {"before": {"eV_against_the_top_on_the_structures_mesh": -0.8, "parting_C5–H8_Å": 1.12, "bonded": "C to 1 Cu"}, "top": {"eV_against_the_top_on_the_structures_mesh": 0.0, "parting_C5–H8_Å": 1.79, "bonded": "C to 1 Cu; H to 2 Cu"}, "after": {"eV_against_the_top_on_the_structures_mesh": -0.1, "parting_C5–H8_Å": 2.47, "bonded": "C to 1 Cu; H to 3 Cu"}}, "at_the_top": {"bonds_to_the_slab_Å": {"C1–Cu(s)": [2.1], "H8–Cu(s)": [1.83, 1.83]}, "own_bonds_Å": {"C1–N4": 1.42, "N4–C5": 1.33, "N4–N9": 1.4}, "bader_charge_e": -0.04, "bader_charges_e": {"C1": 0.18, "N4": -0.82, "C5": 0.46, "N9": -0.62}, "work_function_eV": {"clean": 5.02, "with_it": 4.2}, "d_band_centre_of_the_bonded_atoms_when_clean_eV": -2.44, "largest_move_of_a_slab_atom_Å": 0.21, "wavenumbers_cm-1": "681i 48 69 84 141 178 227 333 445 487 542 560 636 697 843 856 887 962 981 1059 1122 1220 1333 1406 1429 1501 1601 2992 3061 3077 3093 3192 3388", "structure_Å": "C1 0.00 0.00 2.29; H2 -1.06 -0.06 2.57; H3 0.53 -0.90 2.63; N4 0.58 1.16 2.87; C5 -0.04 2.34 2.87; H6 0.49 3.18 3.33; H7 -1.12 2.33 2.84; H8 0.14 2.87 1.18; N9 1.97 1.20 3.03; H10 2.37 1.84 2.30; H11 2.34 0.27 2.82; Cu(s) 0.12 0.03 0.20; Cu(s) 1.40 2.33 -0.04; Cu(s) -1.14 2.32 0.00"}}, "run_times": ["a search for a fragment's poses with the learned potential PET-MAD (75 atoms): 584 s on 16 vCPUs (Intel Xeon).", "a search for a step's saddles with the learned potential PET-MAD (75 atoms): 1,354 s on 16 vCPUs (Intel Xeon).", "rev-vdW-DF2 search for a saddle and its ends in our DFT code, with the learned potential PET-MAD choosing the steps, 2 runs (75 atoms): 358 to 1,600 s each on 16 vCPUs (AMD EPYC, Intel Xeon).", "rev-vdW-DF2 relaxation of a slab in our DFT code (64 atoms): 33 s on 16 vCPUs (AMD EPYC).", "rev-vdW-DF2 single point on a slab in our DFT code, with a search for lower electronic states, 3 runs (64 to 75 atoms): 61 to 712 s each on 16 vCPUs (AMD EPYC, Intel Xeon).", "r²SCAN+rVV10 single point on a slab in our DFT code, with a search for lower electronic states, 2 runs (64 to 75 atoms): 156 to 369 s each on 16 vCPUs (AMD EPYC, Intel Xeon).", "optB88-vdW single point on a slab in our DFT code, with a search for lower electronic states, 2 runs (64 to 75 atoms): 51 to 204 s each on 16 vCPUs (AMD EPYC, Intel Xeon).", "RPBE single point on a slab in our DFT code, with a search for lower electronic states, 2 runs (64 to 75 atoms): 42 to 53 s each on 16 vCPUs (AMD EPYC).", "searches for saddles and their ends with a learned potential, and not DFT (75 atoms): 23 s on one shared H100.", "rev-vdW-DF2 force constants of an adsorbate by finite differences in our DFT code, 2 runs (75 atoms): 336 to 2,240 s each on 16 vCPUs (Intel Xeon)."]}